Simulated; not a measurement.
{"formula": "AcMn2PaO8", "space_group": "I-4", "property": "altermagnetism and spin splitting", "method": {"name": "r²SCAN+U (U = 1.7 eV on Mn)", "program": "dft", "known_error": "Its classing of a given order agreed with a second analysis for all 137 antiferromagnets in our tests, so it is as sure as the calculated order and structure."}, "notes": ["These values belong to the calculated collinear order, which may well not be the real one, and another order would have others.", "The values leave out spin–orbit coupling.", "The remaining notes are on the crystal's structure and ground state.", "Few compounds of Pa have been made, so a missing competing phase is likelier than usual.", "In our tests on oxides, the gap in r²SCAN with a U missed measured ones by 0.5 eV on average, and was about as often too wide as too narrow.", "With spin–orbit coupling a gap in r²SCAN+U is usually too narrow, so it needn't be nearer the real one than the gap without.", "r²SCAN+U can choose the wrong magnetic order, or give one to a crystal that really has none."], "structure": {"cell": {"a": 5.223, "c": 11.815}, "sites": [["Mn", "2a", 0, 0, 0], ["Mn", "2c", 0, 0.5, 0.25], ["Ac", "2b", 0, 0, 0.5], ["Pa", "2d", 0, 0.5, 0.75], ["O", "8g", 0.1305, 0.2427, 0.9238], ["O", "8g", 0.1762, 0.7873, 0.3101]], "relaxed_in": "r²SCAN+U (U = 1.7 eV on Mn)", "starting_structure": "a calculated one from the Alexandria database"}, "values": {"is_altermagnet": false, "largest_spin_moment_within_a_sphere_μB": 3.25}, "ground_state": {"method": "r²SCAN+U", "program": "dft", "energy_above_hull_meV_per_atom": 203, "magnetic_order": "antiferromagnetic"}, "notes_on_the_results": {"notes": ["In the calculated order, spins are opposed in half of the Mn1–Mn2 pairs at 3.94 Å and in all of the Mn1–Mn1 pairs at 5.22 Å. An element's sites are numbered as they come in the structure. The real crystal's pattern can be another.", "It isn't an altermagnet, since a translation takes one spin's atoms to the other's, which makes the two spins' bands the same at every k-point. None of the orders that were searched is one."]}}